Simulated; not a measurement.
{"formula": "TiTeSe4", "space_group": "Imma", "property": "effective masses", "method": {"name": "r²SCAN+rVV10 without spin–orbit coupling or phonons, as the bare bands' conductivity masses, averaged over each edge's carriers at 300 K", "program": "The DFT code and BoltzTraP2 26.3.1"}, "notes": ["A carrier's mass is the harmonic mean over directions.", "The distance to the next band is the least at one k-point, among the states within 0.1 eV of the edge.", "Spin–orbit coupling on its heavy atoms can change the masses markedly.", "Coordinates of k are in the reciprocal axes of the conventional cell."], "caution": "Some of these results are doubtful; see the notes after them.", "values": {"electron_mass_mₑ": 0.53, "electron_masses_by_direction_mₑ": {"along a": 0.21, "along b": 1.4, "along c": 8.0}, "electron_density_of_states_mass_mₑ": 1.1, "effective_density_of_conduction_states_at_300_K_per_cm3": 2.8e+19, "conduction_bottom_at": "Γ", "distance_to_the_next_conduction_band_eV": 0.12, "hole_mass_mₑ": 0.13, "hole_masses_by_direction_mₑ": {"along c": 0.082, "along a": 0.17, "along b": 0.21}, "hole_density_of_states_mass_mₑ": 0.12, "effective_density_of_valence_states_at_300_K_per_cm3": 1.1e+18, "valence_top_at": "zone-boundary point k = (0, 0, 1)", "distance_to_the_next_valence_band_eV": 0.44}, "structure": {"cell": {"a": 7.315, "b": 7.739, "c": 10.918}, "sites": [["Ti", "4c", 0.25, 0.25, 0.25], ["Te", "4a", 0, 0, 0], ["Se", "8h", 0, 0.0144, 0.2514], ["Se", "8i", 0.2292, 0.25, 0.4861]], "relaxed_in": "r²SCAN+rVV10", "starting_structure": "a calculated one from the Alexandria database"}, "ground_state": {"method": "r²SCAN+rVV10", "program": "dft", "energy_above_hull_meV_per_atom": 25, "magnetic_order": "none"}, "notes_on_the_results": {"notes": ["The gap of these bands, 0.16 eV, is well under HSE06's with spin–orbit coupling, 0.48, so a light band's mass is probably too light.", "The remaining notes are on the crystal's structure and ground state.", "In r²SCAN+rVV10, a gap as narrow as this crystal's is often half the real one, or less."], "on_the_method": {"known_error": "These bands' gap is far from HSE06's, which our tests don't cover, and a light band's mass can then be off by a factor of two or more."}}, "run_times": {"this_property": ["r²SCAN+rVV10 single point with band energies, 6 runs (12 atoms, 72 k-points): from 10 s (bands at 38 k-points) to 26 s (bands at 259 k-points) on 16 vCPUs (AMD EPYC), summing to 2.0 min.", "BoltzTraP2, band interpolation and Boltzmann transport (12 atoms, 6 bands, 747 irreducible k-points): 17 s on 4 vCPUs (AMD EPYC).", "Together these used 34 vCPU-minutes."]}}